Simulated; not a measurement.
{"formula": "C5H3AgO3", "space_group": "P2_1/c", "property": "orbital make-up of the electronic states", "method": {"name": "r²SCAN+rVV10, with Löwdin's projections of the states", "program": "our DFT code", "known_error": "In our tests on 61 crystals, our DFT code and VASP agreed within 0.05 eV on a centre and 1 point on a share nine times in ten, but another choice of orbitals often changes a share by 10 to 60% of itself, and typically moves a centre by 0.1 eV, or by 0.3 for an early metal's d and 0.7 for a metal's p."}, "notes": ["Our DFT code projects the states on free atoms' orbitals, made orthogonal by Löwdin's method, and our own script averages over energy, so counts and shares are approximate.", "A shell's centre is the mean energy of the middle 80% of its filled states, over all its element's atoms, and its marks are the means around their 10% and 90% points. Its count includes its share of the bonds, so a formally empty shell has one too.", "Energies are from the valence-band top, and states are counted down to −12 eV. A shell may have gaps between its marks, so its centre is a mean and needn't be a level. Weight in a distant band can pull a mark far out, and the centre too.", "The shares of the highest filled and the lowest empty state are means over any states that are degenerate with them. Those within 0.3 eV can differ, since a flatter band nearby can outweigh that state.", "The rest of the states lies in shells that aren't named, such as most elements' outer s, or in no orbital, as between the atoms. Most metals' empty p shells aren't projected on, so their neighbours' counts and shares take in part of that weight.", "The remaining notes are on the crystal's structure and ground state.", "r²SCAN+rVV10 puts Cu's and Ag's filled d levels too high, so such a compound's gap is typically 0.6 to 1.1 eV too narrow, and can close."], "caution": "Some of these results are doubtful; see the notes after them.", "values": {"filled_shells": {"Ag 4d": {"electrons_per_atom": 9.9, "centre_eV": -2.03, "lower_mark_eV": -3.5, "upper_mark_eV": -0.8}, "H 1s": {"electrons_per_atom": 0.7, "centre_eV": -7.26, "lower_mark_eV": -10.9, "upper_mark_eV": -5.0}, "C 2p": {"electrons_per_atom": 2.6, "centre_eV": -5.71, "lower_mark_eV": -10.5, "upper_mark_eV": -1.3}, "O 2p": {"electrons_per_atom": 4.5, "centre_eV": -4.86, "lower_mark_eV": -8.8, "upper_mark_eV": -1.5}}, "shares_within_0.3_eV_of_the_valence_band_top_percent": {"Ag 4d": 61, "O 2p": 33, "C 2p": 2, "the rest": 4}, "shares_within_0.3_eV_of_the_conduction_band_bottom_percent": {"C 2p": 62, "O 2p": 27, "Ag 4d": 1, "the rest": 10}, "shares_of_the_highest_filled_state_percent": {"Ag 4d": 60, "O 2p": 36, "C 2p": 2, "the rest": 3}, "shares_of_the_lowest_empty_state_percent": {"C 2p": 59, "O 2p": 25, "Ag 4d": 1, "the rest": 15}}, "structure": {"cell": {"a": 5.621, "b": 16.903, "c": 6.39, "beta": 125.81}, "sites": [["Ag", "4e", 0.1967, 0.0023, 0.3606], ["H", "4e", -0.0132, 0.7176, 0.881], ["H", "4e", 0.1372, 0.1295, 0.0479], ["H", "4e", 0.4601, 0.2113, 0.503], ["C", "4e", 0.1877, 0.6918, 0.0413], ["C", "4e", 0.3671, 0.1447, 0.1577], ["C", "4e", 0.4436, 0.6251, 0.4028], ["C", "4e", 0.4734, 0.5782, 0.6094], ["C", "4e", 0.4659, 0.6877, 0.1067], ["O", "4e", 0.1701, 0.6543, 0.2186], ["O", "4e", 0.2395, 0.5631, 0.5877], ["O", "4e", 0.271, 0.0562, 0.7085]], "relaxed_in": "r²SCAN+rVV10", "starting_structure": "a measured one from the Crystallography Open Database"}, "ground_state": {"method": "r²SCAN+rVV10", "program": "our DFT code", "energy_above_hull_meV_per_atom": 294, "magnetic_order": "none"}, "notes_on_the_results": {"notes": ["What a shell has below the lowest energy that is counted, as in the 2s bands of N, O and F, is left out, so its count can be short. That limit may run through a band here, so the marks and centres of H 1s and C 2p may depend on it.", "The remaining notes are on the crystal's structure and ground state.", "Its volume ends 6% smaller than in the measured structure from which it began. The calculation leaves out thermal and zero-point expansion."]}, "run_times": {"this_property": ["Our DFT code, r²SCAN+rVV10 single point with density of states (48 atoms, 75 k-points, 484-point k-mesh for the density of states): 2.0 min on 16 vCPUs (AMD EPYC)."]}}